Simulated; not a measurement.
{"property": "formation energy and charge levels of a defect in a 2D semiconductor or insulator", "host": "monolayer WSSe (Janus 2H)", "formula": "WSSe", "defect": "Te on a site of Se", "symbol": "Te_Se", "series": ["Atoms on a site of Se, in monolayer WSSe, with what is put in changing", "Monolayers with Te on the site of an anion, with the host changing"], "method": "Plane-wave PAW DFT in our DFT code, on a free-standing monolayer that repeats only in its plane, with no symmetry and no vibrations. r²SCAN+rVV10 made 57 rough relaxations in a cell of 48 sites at one k-point, from different sites, remade bonds, random moves and net spins, and from the lowest neutral shapes among 120 relaxations in the learned potential PET-MAD and in another. r²SCAN+rVV10 relaxed the lowest few at each charge in the main cell of 108 sites at Γ, and HSE06, which has no dispersion here, relaxed the lowest few of those, and each charge's shape at the next. r²SCAN+rVV10 also tried HSE06's lowest. rev-vdW-DF2 relaxed only r²SCAN+rVV10's lowest, or failing that HSE06's. Each of these three functionals has its own lattice, which is held. Forces were brought under 0.025 eV/Å. The charges from −2 to +2 were tried. The screened hybrid is a single point on HSE06's structure. It is r²SCAN with a share of exact exchange that follows the sheet's calculated screening, from 7% at short range to 100% at long range. Spin–orbit coupling is only in the values that name it, which are single points with any moment along the normal. Each listed charge's lowest state in the main cell was tested by our DFT code's search for lower electronic states. A charged cell is corrected to a lone defect by our own form of the dielectric-slab correction (after Komsa and others, Phys. Rev. X 4, 031044), with r²SCAN+rVV10's static polarisabilities and the far atoms' potentials.", "lab_check_and_known_error": "This kind missed its lab check for levels, sites and ionisation energies, and passed it for the type of doping. The levels were measured by tunnelling in Mo and W dichalcogenides on substrates, while these sheets are free, and are themselves uncertain by 0.1 to 0.35 eV. With spin–orbit shifts added, HSE06's one-electron levels missed 21 measured depths by 0.30 eV on average (14% of the gap, against a mark of 10%), mostly by being shallower, and ordered 87% of clearly different pairs rightly. Its charge transition levels missed 12 by 0.29 eV (15%), the screened hybrid's by 0.27 (14%), and both ordered only 55% rightly. HSE06 had the measured type of doping in 24 of 26 cases, and the site, shape or spin in 10 of 14, some of them measured on thicker crystals, and two hosts' ionisation energies missed by 3% on average. Before doubtful measurements were set aside those were 25 of 29, 10 of 15 and, for three hosts, 6%. No formation energy was checked against a measurement. In r²SCAN+rVV10, and mostly in Mo and W dichalcogenides, a cell about twice as large moved formation energies and levels by 0.02 eV on average (under 1% of the mean energy or gap), though a shallow carrier's can move by 0.2. In that functional VASP repeated 49 formation energies to 0.02 eV on average (0.7% of their mean size), and 99 levels to under 0.01 eV (0.3% of the gap). In 59 cases from across this kind, a search with three times the starts found an HSE06 state that was over 0.1 eV lower (4% of a typical gap) at 10 of 195 charges, by up to 0.85 eV, though at none in a Mo or W dichalcogenide.", "definitions": "A defect counts as named while its guests stay near their sites and no other atom leaves its own by most of a bond. Other defects of the same atoms, such as swaps, weren't searched in full. Charge transition levels are thermodynamic, between the lowest shapes and spins found at each charge, and include the weakly screened energy of charging a sheet in vacuum. Of the band gaps, only the screened hybrid's and G₀W₀'s have that energy too, so a level just beyond another method's edge (a negative depth) can be inside a free sheet's gap. The screened hybrid's depths can be a few tenths of an eV too large, as its gap is mostly wider than G₀W₀'s and lacks spin–orbit coupling. A substrate or a dielectric would narrow the gap, and make donors and acceptors shallower. A carrier spreads over the cell if its mean weight on the outer half of the atoms is over 60% of that on all. A charge that is only such a carrier isn't counted, and a method that doesn't hold a charge has no value for its levels. A defect that is positive at mid-gap acts as a donor, and one that is negative as an acceptor, while a neutral one may still be a deep trap. There two charges are given where a level lies within 0.1 eV, and a neutral defect's spread carrier counts as given up. The screening length is 2π times the in-plane polarisability. One-electron levels are Kohn–Sham eigenvalues above that method's valence band, aligned by the far atoms with no charge correction. They're among the ten bands on either side of the last filled one, less those that spread over the cell. Without spin or spin–orbit coupling each holds two electrons. HSE06's solid reservoirs have r²SCAN+rVV10's cells, which are scaled to its own minimum unless they hold layers, chains or molecules. In a limit that is rich in one of the host's elements, the monolayer sets the other's, and no further compound is considered. A method in which the monolayer is unstable against its elements has no such limits. Heights count from the bent sheet, and nearest atoms are in Å from the defect's middle, with z along the normal. Moments are Hirshfeld's. A small v is a vacancy.", "notes": ["At the charge +2, r²SCAN+rVV10 didn't hold a further hole at the defect.", "At the charge +1, r²SCAN+rVV10 didn't hold a further hole at the defect.", "At the charge -1, r²SCAN+rVV10 didn't hold a further electron at the defect.", "At the charge -2, r²SCAN+rVV10 didn't hold a further electron at the defect."], "host_values": {"vacuum": "Energies count from the mean of the two faces' vacuum levels. In HSE06 that of the S face, at positive z, lies 0.74 eV above the Se face's.", "lattice_constants_Å": {"HSE06": [3.222], "r²SCAN+rVV10": [3.234], "rev-vdW-DF2": [3.238]}, "bonds_in_HSE06_Å": {"W–S": [2.41], "W–Se": [2.52]}, "band_gap_eV": {"HSE06": 2.24, "screened hybrid": 2.76, "r²SCAN+rVV10": 1.85, "rev-vdW-DF2": 1.74, "r²SCAN+rVV10 with spin–orbit coupling": 1.58, "G₀W₀ from r²SCAN, on HSE06's structure": 2.54}, "valence_band_from_the_vacuum_eV": {"HSE06": -5.82, "screened hybrid": -6.12, "r²SCAN+rVV10": -5.67, "rev-vdW-DF2": -5.64, "r²SCAN+rVV10 with spin–orbit coupling": -5.43}, "static_screening_length_in_r²SCAN+rVV10_Å": 41.2, "formation_energy_eV_per_formula_unit": {"HSE06": -2.31, "r²SCAN+rVV10": -2.05, "rev-vdW-DF2": -1.95}}, "formation_energy_when_neutral_eV": {"from solid Te (P3_121) and solid Se (P3_121)": {"HSE06": 0.96, "r²SCAN+rVV10": 1.0, "rev-vdW-DF2": 0.93}}, "charge_with_the_Fermi_level_at_mid_gap": {"HSE06": "0", "screened hybrid": "0", "r²SCAN+rVV10": "0", "rev-vdW-DF2": "0"}, "charges_stable_within_the_gap": {"HSE06": [0], "screened hybrid": [0]}, "charge_transition_levels": [], "agreement_of_the_methods": "HSE06, r²SCAN+rVV10 and rev-vdW-DF2 agree on the sign of the formation energy from the elements, and span 0.07 eV, or 7% of the largest. HSE06, screened hybrid, r²SCAN+rVV10 and rev-vdW-DF2 agree on its charge at mid-gap.", "states": [{"charge": 0, "method": "HSE06", "net_spin_μB": 0, "structure": "One Te lies 0.26 Å outwards from a site of Se, with 3 W at 2.70 Å.", "Bader_charges_e": ["Te -0.24"], "one_electron_levels_in_the_gap_eV": {"HSE06": [], "r²SCAN+rVV10 with spin–orbit coupling": []}, "nearest_atoms": ["Te 0.00 0.00 -1.90", "W 0.00 -1.88 0.03", "W -1.63 0.94 0.03", "W 1.63 0.94 0.03", "S 0.00 0.00 1.52", "Se 1.63 -2.82 -1.64", "Se 3.26 0.00 -1.64", "Se -3.26 0.00 -1.64", "Se -1.63 2.82 -1.64", "Se 1.63 2.82 -1.64", "Se -1.63 -2.82 -1.64"]}], "run_times": ["r²SCAN+rVV10 single point in our DFT code (48 atoms): 16 s on 4 vCPUs (AMD EPYC).", "r²SCAN+rVV10 rough relaxations of the search, up to eight in turn, in our DFT code, 14 runs (48 atoms): 23 to 1,065 s each on 4 vCPUs (AMD EPYC 9755).", "relaxations with a learned potential, and not DFT (48 atoms): 9 s on one shared H100.", "relaxations with the learned potential PET-MAD, and not DFT (48 atoms): 66 s on 16 vCPUs (AMD EPYC).", "r²SCAN+rVV10 single point in our DFT code, 3 runs (108 atoms): 33 to 62 s each on 16 vCPUs (AMD EPYC, Intel Xeon 6975P-C).", "r²SCAN+rVV10 relaxation in our DFT code, 6 runs (108 atoms): 80 to 236 s each on 16 vCPUs (AMD EPYC 9755, Intel Xeon 6975P-C, Intel Xeon Platinum 8488C).", "HSE06 single point in our DFT code (108 atoms): 14 s on one H200.", "HSE06 relaxation in our DFT code (108 atoms): 14 s on one H100.", "HSE06 search for a lower electronic state in our DFT code (108 atoms): 44 s on one H100.", "r²SCAN+rVV10 search for a lower electronic state in our DFT code (108 atoms): 440 s on 16 vCPUs (Intel Xeon 6975P-C).", "screened hybrid single point in our DFT code (108 atoms): 34 s on one H200.", "screened hybrid single point with a search for a lower electronic state in our DFT code (108 atoms): 45 s on one H100.", "rev-vdW-DF2 single point in our DFT code (108 atoms): 26 s on 16 vCPUs (AMD EPYC).", "rev-vdW-DF2 relaxation with a search for a lower electronic state in our DFT code (108 atoms): 65 s on 16 vCPUs (AMD EPYC 9755).", "r²SCAN+rVV10 spin–orbit single point in our DFT code (108 atoms): 15 s on one H200.", "r²SCAN+rVV10 spin–orbit single point with a search for a lower electronic state in our DFT code (108 atoms): 19 s on one H100."]}